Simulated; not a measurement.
{"formula": "La3CuSnSe7", "space_group": "P6_3", "property": "Bader charges", "method": {"name": "r²SCAN+rVV10, with Bader's analysis of the density", "program": "our DFT code", "known_error": "In our tests on over 100 crystals, our DFT code's and VASP's mean charges of an element differed by 0.01 e in the median, and by about 0.3 e at most, in perchlorates, where our DFT code's match a calculation with all the electrons."}, "notes": ["Sites are numbered by element in the order of the structure's list, and are given only where an element's atoms differ by 0.05 e or more.", "A Bader charge is not an oxidation state: in a salt it's usually smaller, and in an alloy it also counts how the atoms share the space.", "Our own script averages the atoms' charges, and gives any maximum of the density on a bond between two like atoms of a non-metal or metalloid to those atoms.", "The values leave out spin–orbit coupling.", "The remaining notes are on the crystal's structure and ground state.", "r²SCAN+rVV10 puts Cu's and Ag's filled d levels too high, so such a compound's gap is typically 0.6 to 1.1 eV too narrow, and can close."], "structure": {"cell": {"a": 10.719, "c": 6.313}, "sites": [["La", "6c", 0.1372, 0.3561, 0], ["Cu", "2a", 0, 0, 0.4624], ["Sn", "2b", "1/3", "2/3", 0.5805], ["Se", "2b", "1/3", "2/3", 0.1865], ["Se", "6c", 0.0858, 0.5702, 0.7452], ["Se", "6c", 0.099, 0.2532, 0.475]], "relaxed_in": "r²SCAN+rVV10", "starting_structure": "a calculated one from the Materials Project"}, "values": {"mean_charges_e": {"La": 1.86, "Cu": 0.29, "Sn": 1.27, "Se": -1.02}, "charges_of_unlike_sites_e": {"Se1": -0.98, "Se2": -0.95, "Se3": -1.1}, "mean_basin_volumes_Å3": {"La": 21.7, "Cu": 15.1, "Sn": 19.0, "Se": 30.7}}, "ground_state": {"method": "r²SCAN+rVV10", "program": "our DFT code", "energy_above_hull_meV_per_atom": 0, "magnetic_order": "none"}, "run_times": {"this_property": ["Our DFT code, r²SCAN+rVV10 single point with Bader charges (24 atoms, 96 k-points): 36 s on 16 vCPUs (AMD EPYC)."]}}